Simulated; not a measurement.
{"formula": "LiNiH3", "space_group": "Pm-3m", "property": "Seebeck coefficient against doping and temperature", "of": {"carriers": "holes"}, "method": {"name": "Boltzmann equation at a constant relaxation time, on HSE06's bands with spin–orbit coupling, as our own script fitted them to its levels and r²SCAN's", "program": "The DFT code and BoltzTraP2 26.3.1", "known_error": "In our tests on five undoped semimetals at 300 K, it had the wrong sign in two, and missed the measured coefficients by 8 to 79 μV/K, while it gave another, Fe₂VAl, a false gap of about 1 eV. In later tests with the DFT code on ScAs and WSi₂, whose bands overlap by over 1 eV, it had the right signs, and missed their small coefficients by up to 7 μV/K. Our only test on a doped crystal whose bands overlap by over 0.1 eV in r²SCAN was Cu₃SbSe₄, which is really a semiconductor, and there it missed measured coefficients by up to 370 μV/K."}, "notes": ["Each mass is that of one parabolic band with as many holes and the same conductivity or Seebeck coefficient. Those are of the holes alone, and count the undoped crystal's own among them. The Seebeck mass is null where no such band was found.", "While one sign of carrier conducts, the coefficient depends on how the relaxation time changes with energy, and not on its length. The second set of values has scattering in proportion to the density of states, which in doped crystals missed measurements by more, nearly always falling short, and sometimes had the wrong sign. Among undoped semimetals it had the measured sign in CoSi, NbP, NbAs, TaAs and ScAs, but on r²SCAN's bands not in Fe₂VAl.", "Doping only moves the Fermi level in the static crystal's bands, which is crude at 10²¹ per cm³. Phonon drag and polarons are left out, and whether the crystal can be so doped or so heated isn't calculated."], "caution": "Some of these results are doubtful; see the notes after them.", "structure": {"cell": {"a": 3.216}, "sites": [["Li", "1a", 0, 0, 0], ["Ni", "1b", 0.5, 0.5, 0.5], ["H", "3c", 0, 0.5, 0.5]], "relaxed_in": "r²SCAN", "starting_structure": "a calculated one from the Materials Cloud three-dimensional crystals database, as copied in the data set Massive Atomic Diversity"}, "values": {"net_doping_per_cm3": [1e+18, 1e+19, 1e+20, 1e+21], "seebeck_coefficient_microvolt_per_K": {"300 K": [-4, -4, -4, 1], "600 K": [-3, -3, -3, -3], "900 K": [-4, -4, -4, -4]}, "seebeck_coefficient_with_scattering_by_density_of_states_microvolt_per_K": {"300 K": [-4, -4, -4, -2], "600 K": [-5, -5, -5, -6], "900 K": [-8, -8, -8, -8]}, "conductivity_over_relaxation_time_1e18_per_ohm_m_s": {"300 K": [920, 920, 920, 910], "600 K": [920, 920, 920, 910], "900 K": [920, 920, 920, 910]}, "undoped_seebeck_coefficient_microvolt_per_K": {"300 K": -4, "600 K": -3, "900 K": -4}, "undoped_seebeck_coefficient_with_scattering_by_density_of_states_microvolt_per_K": {"300 K": -4, "600 K": -5, "900 K": -8}, "undoped_conductivity_over_relaxation_time_1e18_per_ohm_m_s": {"300 K": 920, "600 K": 920, "900 K": 920}, "undoped_carriers_of_each_sign_per_cm3": {"300 K": 1e+22, "600 K": 1e+22, "900 K": 1e+22}, "fermi_level_below_the_valence_band_top_eV": {"300 K": [5.46, 5.46, 5.46, 5.51], "600 K": [5.46, 5.46, 5.46, 5.51], "900 K": [5.46, 5.46, 5.46, 5.51]}, "conductivity_mass_in_electron_masses": {"300 K": [0.57, 0.57, 0.58, 0.58], "600 K": [0.57, 0.57, 0.58, 0.59], "900 K": [0.58, 0.58, 0.58, 0.59]}, "seebeck_mass_in_electron_masses": {"300 K": [null, null, null, 0.96], "600 K": [0.36, 0.36, 0.36, 0.37], "900 K": [0.36, 0.36, 0.36, 0.36]}, "highest_power_factor_over_relaxation_time_1e10_W_per_m_K2_s": {"300 K": 0.11}, "doping_at_that_power_factor_per_cm3": {"300 K": 9e+20}, "seebeck_coefficient_at_that_power_factor_microvolt_per_K": {"300 K": 1}, "overlap_of_these_bands_eV": 7.92}, "ground_state": {"method": "r²SCAN", "program": "dft", "energy_above_hull_meV_per_atom": 0, "magnetic_order": "none"}, "notes_on_the_results": {"notes": ["The bands are r²SCAN's, corrected by a fit to HSE06's own levels at 61 k-points. Near the edges the fit misses a point that is left out of it by about 22 meV, on average.", "The bands have an overlap of 7.92 eV, against an overlap of 6.69 eV in r²SCAN with spin–orbit coupling. A narrow gap or an overlap can change much with the method, and these results with it.", "Within 0.3 eV of their top, the valence bands have maxima at Γ (one valley).", "BoltzTraP2 interpolated the bands from 787 k-points that symmetry leaves distinct, and misses further points in and around the overlap by about 4 meV.", "If the real crystal has a gap, even HSE06 may leave it too narrow or closed, since the structure was relaxed without one, which can move the bonds that set it.", "The undoped crystal's own electrons and holes change the coefficient by 10 μV/K or more up to 10²¹ per cm³ at 300 K, up to 10²¹ at 600 K and up to 10²¹ at 900 K, and the second set's often at heavier doping and lower temperature too. Those values, of which some even have their sign reversed, hang on the overlap, and on giving electrons and holes the same relaxation time.", "The undoped values hang on the overlap, and the coefficient above all on the assumption that electrons and holes have the same relaxation time.", "The highest power factor is sought among the dopings of 10¹⁷ to 10²¹ per cm³ that give the coefficient the carriers' own sign, and leave the Fermi level within 0.5 eV of the overlap. At 600 and 900 K there is no such doping. At 300 K its coefficient is under 100 μV/K in size, so the carriers' own conduction of heat would leave a poor thermoelectric."]}, "run_times": {"this_property": ["r²SCAN+SOC single point with band energies, 4 runs (5 atoms, 1,458 k-points): from 7 s (bands at 66 k-points) to 13 s (bands at 55 k-points) on 4 vCPUs (AMD EPYC), summing to 35 s.", "r²SCAN+SOC single point with band energies, 3 runs (5 atoms, 1,458 k-points): from 5 s (bands at 244 k-points) to 8 s (bands at 266 k-points) on 16 vCPUs (AMD EPYC), summing to 20 s.", "Gaussian-process model of a hybrid's correction to the bands, 4 runs: 2 s each on 4 vCPUs (AMD EPYC), summing to 8 s.", "HSE06+SOC single point with band energies, 3 runs (5 atoms, 256 k-points, light settings): from 12 s (bands at 5 k-points) to 14 s (bands at 9 k-points) on 16 vCPUs (AMD EPYC), summing to 40 s.", "BoltzTraP2, band interpolation and Boltzmann transport (5 atoms, 9 bands, 787 irreducible k-points): 68 s on 4 vCPUs (AMD EPYC).", "BoltzTraP2, band interpolation and search for valleys (5 atoms, 9 bands, 787 irreducible k-points): 55 s on 4 vCPUs (AMD EPYC).", "Together these used 27 vCPU-minutes."]}}